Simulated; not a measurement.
{"compound": "In(C7H14NOS)3", "formula": "C21H42InN3O3S3", "g_per_mol": 595.6, "ligands_with_charges_guessed_from_their_bond_lengths": {"C7H14NOS": "CC(C)N(C(=O)[S-])C(C)C, bound by 1 O and 1 S"}, "crystal": "The start is a measured structure (at 183 K, Horley et al., 1999, doi:10.1039/a900503j; COD 7213025). As it's used here, it's in P-1 and is made of molecules, with 2 C21H42InN3O3S3 in a primitive cell.", "method": "Plane-wave PAW DFT in VASP 6.6.1, at 520 eV, without spin–orbit coupling. rev-vdW-DF2 relaxed the crystal, with its cell and in its starting symmetry unless a mode at Γ proved clearly unstable, and the free molecule. r²SCAN-D4, r²SCAN+rVV10 and, in all but the dearest crystals, PBE0-D4 are single points on those structures. The compound is taken to stay this crystal and to evaporate whole: melting, other crystal forms, the loss of a ligand and decomposition weren't calculated, so a value doesn't show that it can be sublimed. Each molecule is in a cube that keeps it over 9 Å from its images, with a dipole correction. The crystal's k-mesh is 2×2×2 for its energies, in a primitive cell of 10.6×12.5×12.7 Å, and repeats over at least 10.5 Å for its relaxation. PBE0's exact exchange is cut off at 7 Å in both phases. No larger or smaller molecule was tried in the vapour. Every method shares rev-vdW-DF2's harmonic vibrations. The crystal has no thermal expansion or disorder, which overstates the entropy of sublimation and the pressure. The gas is ideal, with one conformer and any mirror image. Above its melting point the real pressure is the liquid's, which is lower. The vibrations come from finite differences, of 0.007 Å in the gas and 0.015 Å in the crystal, in a cell of 146 atoms at one k-point, with Phonopy and no dipole–dipole correction. Imaginary modes count as real, and none as under 8 cm⁻¹. By our own approximation, each group that can turn has a weak further spring, so that its entropy tends to a free rotor's and doesn't grow without limit.", "known_errors": ["In a check against measurements, rev-vdW-DF2 met our marks for enthalpies and temperatures, but missed our mark for changes between like compounds. They're mostly halides, carbonyls, cyclopentadienyls and β-diketonates, with no amide or alkoxide. Some vibrations, single points and gases' shapes were redone after its first scores.", "On 69 measured crystals the enthalpy's mean error was 13% in rev-vdW-DF2, 13% in r²SCAN-D4, 19% in r²SCAN+rVV10 and 11% in PBE0-D4, with biases of +8%, +3%, +17% and +3%. Part of that is the measurements', as two of one compound differ by 13% on average, in the 39 that have several. In rev-vdW-DF2 the change between 92 like pairs was off by 14 kJ/mol (81% of its mean size), with the right sign in 40 of the 53 changes of 10 kJ/mol or more.", "On 29, the kelvins at which a measured pressure is reached were off by 8%, 12%, 8% and 12%, in that order of methods, and the pressures by a mean 1.0, 1.6, 1.0 and 1.7 powers of ten. For the 16 metal-organics, hypothetical packings included, log10 of the calculated pressure over the measured one averaged +1.2, +1.9, +0.1 and +2.4, and 9 M(acac)3's entropies of sublimation were 12 to 20% too high, which r²SCAN+rVV10's high enthalpies offset.", "Hypothetical packings were off by 24% in 25 enthalpies and 15% in 6 temperatures, in rev-vdW-DF2. The worst temperature, ZrBr4's, was off by -44%.", "A second DFT program, our DFT code, repeated 44 early crystals' static energies on the same structures. It differed by a mean 1.5% in r²SCAN+rVV10, but was always lower in rev-vdW-DF2: by 4 to 7% for compounds with carbon, and by up to 18% for halides.", "In small crystals, 680 eV (six tested) or finer grids (five) moved the static energies by 0.6% at most. Another 3 Å on the least vacuum and the mesh's least repeat (eleven) moved them by up to 0.3%, or 2% in SbI3. A larger cell for the vibrations moved six crystals' entropies by up to 1.6%, and their lowest optical modes by up to 7%, but in 39 whose first cell had forces of over 0.04 eV/Å it moved the entropy by up to 6%, and in 17 of those a low mode by 10 to 58%. ", "For a random 30 early molecules of over 35 atoms, a longer search of the gas's shapes, from another seed, gained at most 0.6 kJ/mol (0.3% of the static energy). "], "spin": {"net_unpaired_electrons": "0", "about": "No other spin of the crystal's own molecule was calculated."}, "sublimation": [{"change": "In(C7H14NOS)3, crystal → In(C7H14NOS)3, gas", "static_energy_kJ_per_mol": {"rev-vdW-DF2": 194.1, "r²SCAN-D4": 167.3, "r²SCAN+rVV10": 193.2, "PBE0-D4": 165.2, "range": "28.9 kJ/mol, 16% of their mean size"}, "enthalpy_at_298_K_kJ_per_mol": {"rev-vdW-DF2": 190.7, "r²SCAN-D4": 163.9, "r²SCAN+rVV10": 189.8, "PBE0-D4": 161.8, "range": "28.9 kJ/mol, 16% of their mean size"}, "entropy_at_298_K_and_1_bar_J_per_mol_K": 314, "zero_point_change_kJ_per_mol": -4.0}], "vapour_pressure_over_the_crystal": {"°C": [25, 200, 250, 300], "log10_Pa": {"r²SCAN-D4": [-7.3, 3.2, 4.9, 6.3], "r²SCAN+rVV10": [-11.9, 0.4, 2.3], "PBE0-D4": [-7.0, 3.5, 5.1, 6.5]}, "K_at_which_it_is_133_Pa_(1_Torr)": {"rev-vdW-DF2": 520, "r²SCAN-D4": 446, "r²SCAN+rVV10": 518, "PBE0-D4": 440, "range": "80 K, 17% of their mean size"}}, "parts_of_the_first_static_energy_kJ_per_mol": {"parting_the_rigid_molecules_in_rev-vdW-DF2": 208.7, "their_relaxing_in_the_gas_in_rev-vdW-DF2": -14.6, "the_D4_term_of_r²SCAN-D4": 111.1, "the_D4_term_of_PBE0-D4": 182.2}, "in_rev-vdW-DF2": {"mean_bonds_Å": {"measured": {"In–O": 2.308, "In–S": 2.496}, "relaxed_crystal": {"In–O": 2.339, "In–S": 2.535}, "gas": {"In–O": 2.269, "In–S": 2.568}}, "crystal": {"density_g_per_cm3": 1.423, "short_contacts_between_molecules_Å": {"S···H": 2.83, "O···H": 2.45, "H···H": 2.18, "In···C": 4.21}, "lowest_optical_modes_at_Γ_cm-1": "25 26 34 41 43 44 47 50 51 52 53 55", "space_group": "P-1", "hall_symbol": "-P 1", "cell_Å_and_degrees": [10.628, 12.538, 12.727, 89.73, 65.756, 66.348], "fractional_sites": "In 0.4861 0.2632 0.2545; S 0.6574 0.2303 0.0352; S 0.5788 0.3597 0.3633; S 0.2140 0.2912 0.3279; O 0.6051 0.0701 0.1547; O 0.5388 0.1677 0.3982; O 0.3122 0.4466 0.2350; N 0.7831 0.9921 0.9630; N 0.6100 0.2257 0.5270; N 0.0787 0.4828 0.2447; C 0.6838 0.0849 0.0528; C 0.5751 0.2401 0.4361; C 0.2008 0.4193 0.2640; C 0.6517 0.8582 0.0088; C 0.8703 0.8254 0.0624; C 0.8364 0.9813 0.7540; C 0.0519 0.9330 0.8141; C 0.7393 0.0027 0.4965; C 0.4599 0.1218 0.6470; C 0.8235 0.2627 0.5242; C 0.5631 0.3494 0.7050; C 0.0689 0.6870 0.2522; C 0.2028 0.5433 0.0570; C 0.8072 0.5480 0.3885; C 0.9069 0.4422 0.1812; C 0.8001 0.8700 0.9779; C 0.8818 0.0066 0.8471; C 0.6182 0.1196 0.5823; C 0.6496 0.3110 0.5712; C 0.0744 0.5844 0.1830; C 0.9450 0.4558 0.2826; H 0.5627 0.9091 0.0967; H 0.6748 0.7640 0.0069; H 0.6080 0.8888 0.9439; H 0.9857 0.8219 0.0289; H 0.8812 0.7351 0.0714; H 0.7971 0.8827 0.1497; H 0.8564 0.8882 0.7387; H 0.7136 0.0380 0.7814; H 0.9040 0.9997 0.6698; H 0.0787 0.9514 0.8849; H 0.1223 0.9558 0.7347; H 0.0881 0.8367 0.7953; H 0.8535 0.0019 0.4572; H 0.7106 0.9876 0.4260; H 0.7454 0.9287 0.5445; H 0.3802 0.2034 0.7144; H 0.4677 0.0452 0.6910; H 0.4127 0.1182 0.5855; H 0.8804 0.2370 0.4277; H 0.8707 0.1845 0.5605; H 0.8524 0.3310 0.5482; H 0.4387 0.3814 0.7357; H 0.5834 0.4224 0.7307; H 0.6017 0.2780 0.7514; H 0.9811 0.7096 0.3441; H 0.0387 0.7658 0.2120; H 0.1806 0.6650 0.2505; H 0.2024 0.4696 0.0105; H 0.3158 0.5133 0.0559; H 0.1858 0.6171 0.0091; H 0.8346 0.5523 0.4625; H 0.7097 0.5252 0.4174; H 0.7699 0.6373 0.3667; H 0.0108 0.3860 0.1013; H 0.8501 0.5284 0.1597; H 0.8273 0.4010 0.2063; H 0.8835 0.8152 0.8899; H 0.8574 0.1010 0.8583; H 0.6569 0.1291 0.6480; H 0.6092 0.3906 0.5346; H 0.9642 0.6173 0.1788; H 0.9809 0.3692 0.3097"}, "gas": {"In(C7H14NOS)3": {"search": "The learned potential OrbMol-v2 relaxed 40 shaken starts, with any groups turned, and no other isomer tried. DFT relaxed the shape that it has in the crystal's start, and the potential's lowest. The second ended lower, by 0.9 kJ/mol.", "ligand_atoms_at_bonding_distance": "In has 3 O and 3 S", "dipole_D": 2.19, "symmetry_within_0.3_Å": {"symmetry_number": 1, "is_chiral": true}, "lowest_modes_cm-1": "10 11 17 21 24 24 44 48 48 70 73 83", "structure_Å": "In 0.470 0.069 -0.134; S -0.793 1.317 -1.989; S 2.847 -0.164 -1.084; S 0.601 -0.615 2.337; O -1.783 -0.207 -0.111; O 0.908 -1.932 -1.098; O 0.321 1.790 1.342; N -3.393 0.844 -1.335; N 2.800 -2.675 -2.130; N 0.086 1.735 3.607; C -2.094 0.587 -1.071; C 2.120 -1.715 -1.466; C 0.320 1.110 2.433; C -4.378 0.735 0.967; C -4.528 -1.268 -0.606; C -4.473 3.014 -1.877; C -4.656 1.029 -3.465; C 0.967 -3.825 -3.394; C 1.810 -4.772 -1.180; C 4.298 -2.507 -4.104; C 5.146 -3.454 -1.895; C 0.937 4.056 3.192; C -1.535 3.505 2.884; C 1.129 1.537 5.852; C -1.332 0.975 5.499; C -4.463 0.257 -0.486; C -3.800 1.753 -2.424; C 2.157 -3.978 -2.443; C 4.192 -2.472 -2.578; C -0.240 3.185 3.638; C 0.070 1.000 4.887; H -3.487 0.327 1.463; H -5.273 0.399 1.515; H -4.336 1.833 1.016; H -4.606 -1.575 -1.660; H -5.417 -1.640 -0.074; H -3.635 -1.734 -0.170; H -5.426 2.788 -1.373; H -3.812 3.525 -1.162; H -4.691 3.707 -2.703; H -5.623 0.701 -3.051; H -4.128 0.148 -3.858; H -4.870 1.707 -4.305; H 1.254 -3.261 -4.294; H 0.135 -3.303 -2.904; H 0.621 -4.822 -3.710; H 2.690 -4.874 -0.527; H 1.475 -5.782 -1.464; H 1.008 -4.282 -0.615; H 3.625 -1.764 -4.556; H 4.051 -3.499 -4.514; H 5.329 -2.270 -4.409; H 5.067 -3.374 -0.800; H 6.183 -3.225 -2.184; H 4.944 -4.498 -2.185; H 0.695 5.116 3.364; H 1.148 3.912 2.125; H 1.844 3.812 3.766; H -2.359 2.862 3.231; H -1.408 3.360 1.804; H -1.816 4.554 3.070; H 2.126 1.509 5.390; H 1.152 0.915 6.760; H 0.918 2.572 6.166; H -2.056 0.547 4.789; H -1.675 1.982 5.786; H -1.331 0.354 6.407; H -5.396 0.660 -0.910; H -2.860 2.054 -2.909; H 2.936 -4.540 -2.980; H 4.455 -1.457 -2.243; H -0.421 3.398 4.704; H 0.344 -0.033 4.626"}}}, "doubts": ["Some of these results are doubtful; see the notes after them."], "notes_on_the_results": {"doubts": ["Free In(C7H14NOS)3 has 2 modes under 15 cm⁻¹ in size. Unless it's only a group's turning, such a mode swings too far in the harmonic model, and each may overstate the pressure two to four times."]}, "run_times": ["r²SCAN single point on a molecule, to choose its spin, in VASP (73 atoms): 101 s on 32 vCPUs (AMD EPYC).", "rev-vdW-DF2 relaxation of a crystal and its cell in VASP (146 atoms): 653 s on 16 vCPUs (AMD EPYC).", "rev-vdW-DF2 force constants of a crystal by finite differences in VASP, 4 runs (146 atoms): 4,323 to 7,521 s each on 16 vCPUs (AMD EPYC, Intel Xeon).", "phonons and free energies from the force constants, in Phonopy (146 atoms): 7 s on 4 vCPUs (Intel Xeon).", "single points on a crystal, up to r²SCAN+rVV10, in VASP (146 atoms): 1,798 s on 16 vCPUs (AMD EPYC).", "single points on a crystal, up to PBE0, in VASP (146 atoms): 10,584 s on 32 vCPUs (AMD EPYC).", "rev-vdW-DF2 single point on a molecule in its crystal's shape, in VASP (73 atoms): 255 s on 32 vCPUs (AMD EPYC).", "a search of a molecule's shapes, with the learned potential OrbMol-v2 (73 atoms): 325 s on 8 vCPUs (AMD EPYC).", "rev-vdW-DF2 relaxation of a molecule in VASP, 2 runs (73 atoms): 1,438 to 3,151 s each on 32 vCPUs (AMD EPYC).", "rev-vdW-DF2 force constants of a molecule by finite differences in VASP, 17 runs (73 atoms): 1,681 to 3,530 s each on 32 vCPUs (AMD EPYC, Intel Xeon).", "single points on a molecule, up to r²SCAN+rVV10, in VASP (73 atoms): 513 s on 32 vCPUs (Intel Xeon).", "single points on a molecule, up to PBE0, in VASP (73 atoms): 884 s on 32 vCPUs (AMD EPYC)."]}